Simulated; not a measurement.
{"formula": "KBiCdBr6", "space_group": "P-31c", "property": "electric field gradients and quadrupole couplings", "method": {"name": "r²SCAN+rVV10", "program": "dft", "known_error": "In our tests on 74 crystals, 83 quadrupole couplings of various elements lay typically 10% from the measured ones, and within 25% four times in five, though small ones can be far off."}, "notes": ["The gradients are for atoms at rest. Vzz is the tensor's principal value of largest size. A coupling is the size of eQVzz/h, for the isotope's tabulated quadrupole moment Q (Stone, IAEA, INDC(NDS)-0833, 2021, and for Bi arXiv:2503.19488). The gradients are calculated with harder PAW data than usual, which can change the gradients at elements other than Bi by about a tenth.", "Spin–orbit coupling is left out, which can move the gradients at and beside Bi. In our tests it moved some heavy elements' by next to nothing, and Bi's in Bi₂Se₃ by over half.", "The remaining notes are on the crystal's structure and ground state.", "Without spin–orbit coupling, the gap in r²SCAN+rVV10 of a compound of Pb, Bi or Po can be far wider than the real one, as it is in PbTe and Bi₂Te₃.", "With spin–orbit coupling a gap in r²SCAN+rVV10 is usually too narrow, so it needn't be nearer the real one than the gap without."], "structure": {"cell": {"a": 7.257, "c": 13.783}, "sites": [["K", "2b", 0, 0, 0], ["Bi", "2c", "1/3", "2/3", 0.25], ["Cd", "2d", "2/3", "1/3", 0.25], ["Br", "12i", 0.0097, 0.3731, 0.6315]], "relaxed_in": "r²SCAN+rVV10", "starting_structure": "a calculated one from the Alexandria database"}, "values": {"sites": {"K": {"Vzz_1e21_V_per_m2": -0.159, "asymmetry": 0.0, "isotope": "39K", "quadrupole_coupling_size_MHz": 0.232, "highest_NQR_line_MHz": 0.116}, "Bi": {"Vzz_1e21_V_per_m2": 0.52, "asymmetry": 0.0, "Vzz_axis": "along c", "isotope": "209Bi", "quadrupole_coupling_size_MHz": 5.32, "highest_NQR_line_MHz": 0.887}, "Cd": {"Vzz_1e21_V_per_m2": -0.31, "asymmetry": 0.0}, "Br": {"Vzz_1e21_V_per_m2": -19.5, "asymmetry": 0.67, "isotope": "79Br", "quadrupole_coupling_size_MHz": 146, "highest_NQR_line_MHz": 78.2}}}, "ground_state": {"method": "r²SCAN+rVV10", "program": "dft", "energy_above_hull_meV_per_atom": 23, "magnetic_order": "none"}, "notes_on_the_results": {"notes": ["By Löwdin's projections, Bi's p orbital along the axis of Vzz holds 0.66 electrons, and the two across it 0.67 each on average. These counts move charge from anions to cations, so they compare only between sites with like neighbours, and to about 0.03 electron. In our tests an imbalance of under 0.2 electron followed the gradient poorly."]}, "run_times": {"this_property": ["r²SCAN+rVV10 single point with electric field gradients (18 atoms, 75 k-points, 800 eV cutoff): 40 s on 16 vCPUs (Intel Xeon).", "r²SCAN+rVV10 single point (18 atoms, 75 k-points): 21 s on 16 vCPUs (Intel Xeon).", "Together these used 16 vCPU-minutes."]}}